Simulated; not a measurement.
{"formula": "C10H11N3O3", "space_group": "Cc", "property": "spin–orbit splittings at the band edges", "method": {"name": "r²SCAN with spin–orbit coupling", "program": "dft", "known_error": "In our tests on 11 semiconductors with no atom heavier than tellurium, r²SCAN's split-off energies were typically 5% under the measured ones (in Carrier and Wei, arXiv:cond-mat/0403409), while its gaps are usually too narrow, and its spin splittings have had only one test against measurement (Sakano et al., arXiv:1205.3005)."}, "notes": ["The bands, and so the gap, were made self-consistent with spin–orbit coupling, with no atom moved.", "Coordinates of k are in the reciprocal axes of the conventional cell.", "The remaining notes are on the crystal's structure and ground state.", "In a crystal of molecules, the gap in r²SCAN+rVV10 was typically 35 to 45% narrower than by G₀W₀ in our tests."], "structure": {"cell": {"a": 10.909, "b": 8.168, "c": 10.942, "beta": 101.86}, "sites": [["C", "4a", 0, 0.0213, 0], ["C", "4a", 0.0226, 0.1665, 0.338], ["C", "4a", 0.0689, 0.082, 0.5891], ["C", "4a", 0.0904, 0.275, 0.4257], ["C", "4a", 0.1128, 0.2309, 0.5536], ["C", "4a", 0.1347, 0.4276, 0.3848], ["C", "4a", 0.2732, 0.2178, 0.0302], ["C", "4a", 0.3263, 0.0615, 0.9971], ["C", "4a", 0.4066, 0.0337, 0.5988], ["C", "4a", 0.4763, 0.4796, 0.8737], ["H", "4a", 0.0068, 0.2005, 0.2402], ["H", "4a", 0.0908, 0.0501, 0.6872], ["H", "4a", 0.1258, 0.45, 0.2851], ["H", "4a", 0.1964, 0.4326, 0.6007], ["H", "4a", 0.2229, 0.2923, 0.8444], ["H", "4a", 0.3165, 0.1571, 0.2737], ["H", "4a", 0.3526, 0.13, 0.6331], ["H", "4a", 0.4224, 0.4392, 0.3045], ["H", "4a", 0.445, 0.0461, 0.1767], ["H", "4a", 0.4828, 0.0911, 0.5637], ["H", "4a", 0.464, 0.364, 0.5279], ["O", "4a", 0.1783, 0.329, 0.6434], ["O", "4a", 0.2746, 0.2553, 0.1401], ["O", "4a", 0.3489, 0.1304, 0.363], ["N", "4a", 0.1824, 0.4663, 0.9683], ["N", "4a", 0.2236, 0.3206, 0.9355], ["N", "4a", 0.2975, 0.0177, 0.8819]], "relaxed_in": "r²SCAN+rVV10", "starting_structure": "a measured one from the Crystallography Open Database"}, "values": {"r²SCAN_gap_without_the_coupling_eV": 2.45, "r²SCAN_gap_with_the_coupling_eV": 2.45, "valence_top_at": "zone-boundary point k = (0.5, 0.5, 0)", "conduction_bottom_at": "zone-boundary point k = (0.5, 0.5, 0)", "valence_spin_splitting_meV": 0, "valence_spin_splitting_coefficient_α_eV_Å": "under 0.05", "conduction_spin_splitting_meV": 0, "conduction_spin_splitting_coefficient_α_eV_Å": "under 0.05"}, "ground_state": {"method": "r²SCAN+rVV10", "program": "dft", "energy_above_hull_meV_per_atom": 288, "magnetic_order": "none"}, "notes_on_the_results": {"notes": ["Without the coupling, neither edge is a threefold level that lies clear of the other bands, so no split-off energy is given.", "Spins at the valence edge: the band's two branches lie within 1 meV of each other. Near the zone-boundary point k = (0.5, 0.5, 0) they have no splitting that is linear in k, or one with a coefficient under 0.05 eV Å.", "Spins at the conduction edge: the band's two branches lie within 1 meV of each other. Near the zone-boundary point k = (0.5, 0.5, 0) they have no splitting that is linear in k, or one with a coefficient under 0.05 eV Å."]}, "run_times": {"this_property": ["r²SCAN single point, 2 runs (54 atoms): 8 s (24 k-points) and 18 s (96 k-points) on 16 vCPUs (AMD EPYC).", "r²SCAN single point with band energies, 2 runs (54 atoms, 24 k-points): 9 s (bands at 24 k-points) and 25 s (bands at 55 k-points) on 16 vCPUs (AMD EPYC).", "r²SCAN+SOC single point with band energies (54 atoms, 24 k-points, with a search for the band edges over many further k-points): 58 s on 16 vCPUs (AMD EPYC).", "Together these used 31 vCPU-minutes."]}}